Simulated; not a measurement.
{"formula": "HgSnTeO6", "space_group": "P-31c", "property": "spin–orbit splittings at the band edges", "method": {"name": "r²SCAN with spin–orbit coupling", "program": "dft", "known_error": "In our tests on 11 semiconductors with no atom heavier than tellurium, r²SCAN's split-off energies were typically 5% under the measured ones (in Carrier and Wei, arXiv:cond-mat/0403409), while its gaps are usually too narrow, and its spin splittings have had only one test against measurement (Sakano et al., arXiv:1205.3005)."}, "notes": ["The bands, and so the gap, were made self-consistent with spin–orbit coupling, with no atom moved.", "The crystal has an inversion, which with time reversal keeps every level twofold, so no band's spins are split.", "Coordinates of k are in the reciprocal axes of the conventional cell.", "The remaining notes are on the crystal's structure and ground state.", "The gap of an oxide of Zn, Cd, In or tetravalent Sn in r²SCAN is often half the real one."], "structure": {"cell": {"a": 5.325, "c": 9.772}, "sites": [["Hg", "2b", 0, 0, 0], ["Sn", "2c", "1/3", "2/3", 0.25], ["Te", "2d", "2/3", "1/3", 0.25], ["O", "12i", 0.0184, 0.3792, 0.6395]], "relaxed_in": "r²SCAN", "starting_structure": "a calculated one from the Alexandria database"}, "values": {"r²SCAN_gap_without_the_coupling_eV": 1.08, "r²SCAN_gap_with_the_coupling_eV": 1.01, "valence_top_at": "near k = (0.33, 0.33, 0.29)", "conduction_bottom_at": "Γ", "valence_spin_splitting_meV": 0, "valence_spin_splitting_coefficient_α_eV_Å": 0, "conduction_spin_splitting_meV": 0, "conduction_spin_splitting_coefficient_α_eV_Å": 0}, "ground_state": {"method": "r²SCAN", "program": "dft", "energy_above_hull_meV_per_atom": 11, "magnetic_order": "none"}, "notes_on_the_results": {"notes": ["Without the coupling, neither edge is a threefold level that lies clear of the other bands, so no split-off energy is given."]}, "run_times": {"this_property": ["r²SCAN+SOC single point with band energies (18 atoms, 48 k-points, with a search for the band edges over many further k-points): 12 s on 16 vCPUs (AMD EPYC)."]}}